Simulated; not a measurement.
{"formula": "FeCoIrGa", "space_group": "F-43m", "property": "magnetic ground state among collinear orders", "method": {"name": "r²SCAN", "program": "dft", "known_error": "On metals of V to Ni other than oxides and halides in our tests, it told rightly whether a magnet has a net moment or is an antiferromagnet in 82 of 96, made strong magnets' net moments 14% too large on average, and gave moments to 13 of 22 that have no magnetic order. Its competing phases and elements may have used one too. Put on one zero, their energies agreed within 0.13 meV per atom in nine of ten, but about one magnetic run in fifty ended in another state."}, "notes": ["The moments are spins alone, and a site's is that within a sphere whose radius is about 0.4 of its atom's shortest bond.", "The values with spin–orbit coupling rest on a further run, with no atom moved and the spins started along c. All the others leave it out.", "The polarisation is averaged over about 0.1 eV.", "Moments that are too large can reverse the polarisation's sign, as they do in iron.", "In our tests r²SCAN made most magnetic metals' net moments too large, a few by over half. A weak moment can be several times too large, and even a large one may not be real."], "caution": "Some of these results are doubtful; see the notes after them.", "values": {"magnetic_order": "ferromagnetic", "kind_of_order_is_decided_in_this_method": true, "net_moment_μB_per_formula_unit": 5.0, "magnetisation_T": 1.14, "site_moments_μB": {"Fe": 3.2, "Co": 1.65, "Ir": 0.41, "Ga": -0.03}, "spin_polarisation_at_fermi_level_percent": 88, "with_spin_orbit": {"sizes_of_spin_moments_μB": {"Fe": 3.19, "Co": 1.66, "Ir": 0.4}, "net_spin_moment_μB_per_formula_unit": 4.99}, "without_it_on_the_same_k_points": {"sizes_of_spin_moments_μB": {"Fe": 3.2, "Co": 1.66, "Ir": 0.41}, "net_spin_moment_μB_per_formula_unit": 5.01}, "list_of_orders": [{"order": "parallel spins", "energy_meV_per_magnetic_atom": 0}, {"order": "spins opposed in 1/4 of the Co–Fe pairs at 2.55 Å, half of the Co–Co pairs at 4.17 Å and 7/12 of the Co–Fe pairs at 4.89 Å", "energy_meV_per_magnetic_atom": 172}, {"order": "spins opposed in 1/4 of the Co–Fe pairs at 2.55 Å, none of the Co–Co pairs at 4.17 Å and 1/4 of the Co–Fe pairs at 4.89 Å", "energy_meV_per_magnetic_atom": 174}]}, "structure": {"cell": {"a": 5.894}, "sites": [["Fe", "4a", 0, 0, 0], ["Co", "4c", 0.25, 0.25, 0.25], ["Ir", "4d", 0.75, 0.75, 0.75], ["Ga", "4b", 0.5, 0.5, 0.5]], "relaxed_in": "r²SCAN", "starting_structure": "a calculated one from the Open Quantum Materials Database"}, "ground_state": {"method": "r²SCAN", "program": "dft", "energy_above_hull_meV_per_atom": 0}, "notes_on_the_results": {"notes": ["By their coarse meshes of k-points, the list's energies can be several meV off.", "This is the lowest state found from 11 collinear starts. The list's distances and energies, per Fe or Co atom, are from rougher runs with fewer k-points, on the structure relaxed from parallel spins. With the two compared states relaxed and with the full k-points, the best other state of short period (spins opposed in 1/4 of the Co–Fe pairs at 2.55 Å, half of Co–Co at 4.17 Å and 3/4 of Co–Fe at 4.89 Å) lies 204 meV per Fe or Co atom higher. An order that turns over less often, as with two layers up and two down, or unevenly, as with one spin in four, lies closer to parallel spins, at +172 meV per Fe or Co atom in the rougher runs, but isn't counted as the best other state. At least one more order whose period is longer than the shortest in its direction lies closer too, and isn't counted either. The list leaves out further states, from +207 up.", "The minority spin has a gap of 0.50 eV, with the Fermi level within 0.05 eV of its lower edge."]}}